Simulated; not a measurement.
{"material": "A free film of tetragonal (P4₂/nmc) ZrO2 with (101) faces, 6 layers of cations thick, at its crystal's own lattice, bare, doped with 1 × (2 Al for Zr and 1 O vacancy) in the cell", "series": ["A free film of a compound in the phase tetragonal (P4₂/nmc) with (101) faces, 6 layers of cations thick, at its crystal's own lattice, bare, doped with 1 × (2 Al for the host's cation and 1 O vacancy) in the cell. What changes is the compound.", "A free film of ZrO2, 6 layers of cations thick, with 4 in each, at its crystal's own lattice, doped with 1 × (2 Al for Zr and 1 O vacancy) in the cell. What changes is the phase and its face.", "A free film of tetragonal (P4₂/nmc) ZrO2 with (101) faces, 6 layers of cations thick, at its crystal's own lattice, bare, doped with 1 × (a dopant's neutral group) in the cell. What changes is the dopant.", "A free film of tetragonal (P4₂/nmc) ZrO2 with (101) faces, 6 layers of cations thick, at its crystal's own lattice, with both faces ended alike, doped with 1 × (2 Al for Zr and 1 O vacancy) in the cell. What changes is the ending.", "A free film of tetragonal (P4₂/nmc) ZrO2 with (101) faces, 6 layers of cations thick, at its crystal's own lattice, bare, doped with 1 × (2 Al for Zr and 1 O vacancy) in the cell. What changes is the cell, in which a larger one dilutes the dopants."], "method": "Plane-wave PAW DFT in VASP 6.6.1, with static nuclei and a 600 eV cutoff, on a neutral periodic film of Zr22Al2O47 with 14 Å of vacuum and a dipole correction. It was cut from the crystal's r²SCAN+rVV10 structure (indexed on a cell of 3.595, 3.595 and 5.204 Å at 90.0°, 90.0° and 90.0°), with a face of 7.189 × 7.275 Å at 60.4°. Energies are on a 1×2 k-mesh that is shifted off Γ. Levels are on a 2×2 one with Γ, which can miss a band's edge, and so are HSE06's energies, as differences from r²SCAN+rVV10's. One-shot HSE06 is HSE06's energy and levels on r²SCAN+rVV10's orbitals, without self-consistency. There is no vibrational energy, substrate or electrode. The cell has 24 cation sites, 4 in each layer, so the dopants aren't dilute. At each depth the learned potential PET-MAD, with an electrostatic term of ours, searched their sites and surroundings, from the undoped film's r²SCAN+rVV10 structure. The dopants stay in the named layers of cations, or for an anion beside them, and anything that only balances their charge may lie about a layer further. The middle is only 2 layers under a face's, so it isn't the bulk. It is both central layers, which dopants may share, so the sign of the vacuum's step there can depend on which the search took. r²SCAN+rVV10 relaxed the lowest few, with every atom free and steps from PET-MAD, and the other functionals' values are single points on the lowest that keeps the phase, or failing that the lowest. For the solution energy the undoped film takes up 2 cations of corundum and gives off 2 cations of monoclinic ZrO2. By our own mark, a doped film keeps its phase if the bonds of the half of its cations that lie furthest from the dopants are, as vectors, within 0.16 Å of the undoped film's on average.", "known_errors": ["r²SCAN+rVV10's segregation energies, against 4 estimated from annealed surfaces (Y in ZrO2 and Al2O3, Ca in MgO and Mg in Al2O3): 143% off on average (our mark is 50%), and 3 are too large in size; 4 of 4 have the right sign. This missed our marks. Their trends across dopants, and the solution energies, are unchecked.", "The crystals' ionisation energies in HSE06, one-shot or self-consistent, against 9 from photoemission on oxides and GaN: 7% off on average (our mark is 10%), and 3 are too large in size; the changes between them are 71% off (mark 50%), and 24 of 27 go the right way. This missed our marks.", "A search with twice the effort, from another seed, found a lower form, by over 0.05 eV a cell, in 3 of 35 of the dopants' depths that keep their phase. The largest gain was 1.05 eV a cell, or 70% of their mean solution energy.", "In PBEsol, Quantum ESPRESSO's energies for each area differ from VASP's by 1.1% on average, in 82 of our bare films.", "On average over the 319 of our bare ZrO2 films that had both, one-shot HSE06 differs from self-consistent HSE06 by 0.2% in the energy for each area, +0.05 eV (+0.6%) in the ionisation energy and +0.12 eV (+2.4%) in the gap.", "A dopant's own empty level may be further off. One-shot gaps are wider than self-consistent ones by 10% in TiO2, 32% in CeO2, and within 5% of them in our other compounds that had both.", "A doped film often has several nearly tied forms, and which is lowest can change the vacuum's step by 1 eV, or as much as its whole size."], "doubts": ["Some of these results are doubtful; see the notes after them."], "thickness_at_the_crystal's_density_nm": 1.77, "segregation_energy_eV_per_Al": {"about": "The film's energy with the dopants there, over that with them in its middle.", "in the top layer": {"r²SCAN+rVV10": -0.67, "r²SCAN": -0.663, "PBEsol": -0.548, "LDA": -0.507, "one-shot HSE06": -0.677, "methods_agree_on_the_sign": "yes"}, "in the second layer": {"r²SCAN+rVV10": -0.531, "r²SCAN": -0.534, "PBEsol": -0.504, "LDA": -0.468, "one-shot HSE06": -0.567, "methods_agree_on_the_sign": "yes"}}, "about_the_edges": "Against the vacuum beside each face. The film's own edges are its last filled and first empty levels, wherever in the film they lie.", "the_undoped_film's_own_edges_eV": {"r²SCAN+rVV10": {"top": {"ionisation_energy": 7.14, "electron_affinity": 2.93}, "bottom": {"ionisation_energy": 7.14, "electron_affinity": 2.93}, "gap": 4.21}, "one-shot HSE06": {"top": {"ionisation_energy": 7.88, "electron_affinity": 2.45}, "bottom": {"ionisation_energy": 7.88, "electron_affinity": 2.45}, "gap": 5.44}}, "about_the_sites": "Coordinations are Hoppe's effective ones, with their weighted bond lengths, and charges are Bader's. A vacancy's place is the undoped film's O site that is left over when the others are paired with the doped film's anions. Those often move so that two or more sites share the vacancy, and another of them, a few Å away, could then as well have been given.", "with_the_dopants": {"in the top layer": {"search": "PET-MAD relaxed 804 starts, of which 92 left the phase, and r²SCAN+rVV10 relaxed 3. Of PET-MAD's starts, 8 came from the forms that like dopants or hosts take. The others ended +0.00 and +0.03 (out of the phase) eV from this one.", "r²SCAN+rVV10_change_in_the_bonds_far_from_them_A": 0.03, "that_change_in_each_layer_from_the_top_A": [0.8, 0.26, 0.07, 0.02, 0.02, 0.05], "solution_energy_eV_per_Al": {"r²SCAN+rVV10": 0.65, "r²SCAN": 0.558, "PBEsol": 0.593, "LDA": 0.772, "one-shot HSE06": 0.479, "methods_agree_on_the_sign": "yes"}, "change_from_the_undoped_film_in_the_top's_vacuum_over_the_bottom's_eV": {"r²SCAN+rVV10": 0.08, "r²SCAN": 0.08, "PBEsol": 0.06, "LDA": 0.06}, "the_film's_own_edges_eV": {"r²SCAN+rVV10": {"top": {"ionisation_energy": 7.2, "electron_affinity": 2.96}, "bottom": {"ionisation_energy": 7.12, "electron_affinity": 2.88}, "gap": 4.24}, "one-shot HSE06": {"top": {"ionisation_energy": 7.96, "electron_affinity": 2.47}, "bottom": {"ionisation_energy": 7.89, "electron_affinity": 2.39}, "gap": 5.49}}, "r²SCAN+rVV10_sites": [{"what": "Al", "depth_under_the_top_layer_A": 0.33, "coordination": 4.7, "bond_A": 1.845, "bader_charge_e": 2.5}, {"what": "Al", "depth_under_the_top_layer_A": 0.08, "distances_to_those_before_A": [2.81], "coordination": 4.0, "bond_A": 1.804, "bader_charge_e": 2.46}, {"what": "O vacancy", "depth_under_the_top_layer_A": -0.91, "distances_to_those_before_A": [2.59, 2.99]}]}, "in the second layer": {"search": "PET-MAD relaxed 805 starts, of which 114 left the phase, and r²SCAN+rVV10 relaxed 3. Of PET-MAD's starts, 9 came from the forms that like dopants or hosts take. The others ended +0.00 and +0.06 eV from this one.", "r²SCAN+rVV10_change_in_the_bonds_far_from_them_A": 0.04, "that_change_in_each_layer_from_the_top_A": [0.59, 0.62, 0.15, 0.03, 0.02, 0.06], "solution_energy_eV_per_Al": {"r²SCAN+rVV10": 0.789, "r²SCAN": 0.687, "PBEsol": 0.638, "LDA": 0.811, "one-shot HSE06": 0.589, "methods_agree_on_the_sign": "yes"}, "change_from_the_undoped_film_in_the_top's_vacuum_over_the_bottom's_eV": {"r²SCAN+rVV10": -0.77, "r²SCAN": -0.77, "PBEsol": -0.71, "LDA": -0.72}, "the_film's_own_edges_eV": {"r²SCAN+rVV10": {"top": {"ionisation_energy": 6.38, "electron_affinity": 2.78}, "bottom": {"ionisation_energy": 7.14, "electron_affinity": 3.55}, "gap": 3.59}, "one-shot HSE06": {"top": {"ionisation_energy": 7.12, "electron_affinity": 2.34}, "bottom": {"ionisation_energy": 7.89, "electron_affinity": 3.11}, "gap": 4.78}}, "r²SCAN+rVV10_sites": [{"what": "Al", "depth_under_the_top_layer_A": 3.03, "coordination": 5.4, "bond_A": 1.881, "bader_charge_e": 2.52}, {"what": "Al", "depth_under_the_top_layer_A": 2.79, "distances_to_those_before_A": [3.0], "coordination": 4.9, "bond_A": 1.875, "bader_charge_e": 2.5}, {"what": "O vacancy", "depth_under_the_top_layer_A": 1.85, "distances_to_those_before_A": [2.53, 2.66]}]}, "in the middle": {"search": "PET-MAD relaxed 920 starts, of which 775 left the phase, and r²SCAN+rVV10 relaxed 6. Of PET-MAD's starts, 11 came from the forms that like dopants or hosts take. The others ended -0.83 (out of the phase), +0.13 (out of the phase), +0.13 (out of the phase), +0.27 and +0.27 eV from this one.", "r²SCAN+rVV10_change_in_the_bonds_far_from_them_A": 0.15, "that_change_in_each_layer_from_the_top_A": [0.15, 0.17, 0.42, 0.49, 0.17, 0.13], "solution_energy_eV_per_Al": {"r²SCAN+rVV10": 1.32, "r²SCAN": 1.221, "PBEsol": 1.141, "LDA": 1.279, "one-shot HSE06": 1.156, "methods_agree_on_the_sign": "yes"}, "change_from_the_undoped_film_in_the_top's_vacuum_over_the_bottom's_eV": {"r²SCAN+rVV10": 0.08, "r²SCAN": 0.08, "PBEsol": 0.08, "LDA": 0.07}, "the_film's_own_edges_eV": {"r²SCAN+rVV10": {"top": {"ionisation_energy": 7.16, "electron_affinity": 3.13}, "bottom": {"ionisation_energy": 7.08, "electron_affinity": 3.05}, "gap": 4.03}, "one-shot HSE06": {"top": {"ionisation_energy": 7.91, "electron_affinity": 2.67}, "bottom": {"ionisation_energy": 7.83, "electron_affinity": 2.59}, "gap": 5.23}}, "r²SCAN+rVV10_sites": [{"what": "Al", "depth_under_the_top_layer_A": 8.63, "coordination": 4.0, "bond_A": 1.822, "bader_charge_e": 2.5}, {"what": "Al", "depth_under_the_top_layer_A": 5.12, "distances_to_those_before_A": [5.45], "coordination": 4.0, "bond_A": 1.779, "bader_charge_e": 2.47}, {"what": "O vacancy", "depth_under_the_top_layer_A": 7.81, "distances_to_those_before_A": [4.16, 2.69]}]}}, "r²SCAN+rVV10_structure_with_the_dopants_in_the_top_layer": {"cell_A": [[7.189, 0.0, 0.0], [3.595, 6.325, 0.0], [0.0, 0.0, 30.9]], "fractional_positions": {"O": "0.1788 0.3348 0.7734; 0.5942 0.7714 0.7481; 0.1176 0.7785 0.7415; 0.7106 0.1004 0.7350; 0.8646 0.3623 0.7114; 0.2340 0.0133 0.7098; 0.2628 0.4030 0.7000; 0.4424 0.6382 0.6725; 0.8905 0.6600 0.6703; 0.9545 0.0495 0.6590; 0.4767 0.0608 0.6566; 0.0936 0.2924 0.6214; 0.6065 0.3016 0.6179; 0.1390 0.7210 0.6091; 0.6276 0.7184 0.6082; 0.2648 0.9573 0.5704; 0.7679 0.9500 0.5683; 0.3062 0.3776 0.5613; 0.8035 0.3897 0.5553; 0.4351 0.6135 0.5220; 0.9438 0.6138 0.5214; 0.9748 0.0421 0.5119; 0.4706 0.0422 0.5117; 0.6086 0.2740 0.4738; 0.1075 0.2735 0.4733; 0.6445 0.7019 0.4647; 0.1430 0.7066 0.4636; 0.7773 0.9340 0.4261; 0.2797 0.9335 0.4258; 0.3122 0.3682 0.4163; 0.8106 0.3682 0.4160; 0.9495 0.5947 0.3777; 0.4485 0.5947 0.3775; 0.9796 0.0311 0.3692; 0.4785 0.0332 0.3686; 0.1144 0.2582 0.3292; 0.6157 0.2580 0.3291; 0.6484 0.6980 0.3210; 0.1487 0.6977 0.3208; 0.7878 0.9204 0.2837; 0.2886 0.9210 0.2836; 0.3155 0.3565 0.2756; 0.8147 0.3580 0.2754; 0.9549 0.5822 0.2334; 0.4542 0.5827 0.2334; 0.9865 0.0299 0.2269; 0.4881 0.0294 0.2266", "Zr": "0.9732 0.5741 0.7363; 0.4265 0.1279 0.7355; 0.7835 0.4334 0.6476; 0.2856 0.9316 0.6367; 0.2929 0.4214 0.6363; 0.7784 0.9239 0.6333; 0.6248 0.7423 0.5410; 0.1219 0.7496 0.5410; 0.6222 0.2540 0.5406; 0.1206 0.2495 0.5400; 0.4591 0.0720 0.4452; 0.9607 0.5711 0.4451; 0.4605 0.5702 0.4447; 0.9599 0.0716 0.4446; 0.7978 0.8940 0.3502; 0.2983 0.8942 0.3501; 0.2945 0.3992 0.3485; 0.7939 0.3999 0.3484; 0.1311 0.2180 0.2572; 0.6321 0.2169 0.2571; 0.1310 0.7323 0.2534; 0.6306 0.7329 0.2534", "Al": "0.3799 0.7396 0.7265; 0.9575 0.0726 0.7186"}}, "notes_on_the_results": {"doubts": ["The film with the dopants in the middle is only metastable. Another, in which the bonds far from them change by 0.28 Å, lies 0.83 eV a cell lower in r²SCAN+rVV10. No barrier towards the lower film was calculated, so this one may only rest on a shoulder on the way there.", "The undoped film may have such a lower form too, whether or not its own record has found one, so this doesn't show that the dopants cause it."]}, "run_times": ["a crystal's r²SCAN+rVV10 relaxation in VASP, with steps from PET-MAD, 2 runs (12 atoms): 274 to 305 s each on 16 vCPUs (AMD EPYC).", "a search of the faces with the learned potential PET-MAD, 2 runs (72 atoms): 197 to 273 s each on 16 vCPUs (Intel Xeon).", "a film's r²SCAN+rVV10 relaxation in VASP, with steps from PET-MAD, 16 runs (71 to 72 atoms): 985 to 2,327 s each on 16 vCPUs (AMD EPYC, Intel Xeon).", "a search of the dopants' sites with the learned potential PET-MAD, 12 runs (71 atoms): 384 to 1,143 s each on 32 vCPUs (AMD EPYC, Intel Xeon).", "a search of the dopants' sites with the learned potential PET-MAD, 6 runs (71 atoms): 85 to 182 s each on 8 vCPUs (AMD EPYC, Intel Xeon).", "a film's single points in VASP, in r²SCAN+rVV10, r²SCAN, PBEsol and the LDA, with Bader's charges by critic2, 4 runs (71 to 72 atoms): 1,317 to 1,731 s each on 16 vCPUs (AMD EPYC, Intel Xeon).", "a film's one-shot HSE06 single point in VASP, after one in r²SCAN+rVV10, 4 runs (71 to 72 atoms): 1,129 to 2,302 s each on 32 vCPUs (AMD EPYC).", "a crystal's single points in VASP, in r²SCAN+rVV10, r²SCAN, PBEsol and the LDA, with Bader's charges by critic2, 2 runs (10 to 12 atoms): 263 to 283 s each on 8 vCPUs (AMD EPYC).", "a crystal's one-shot HSE06 single point in VASP, after one in r²SCAN+rVV10, 3 runs (10 to 12 atoms): 153 to 312 s each on 8 vCPUs (AMD EPYC).", "a crystal's r²SCAN+rVV10 relaxation in VASP, with steps from PET-MAD (10 atoms): 385 s on 8 vCPUs (AMD EPYC).", "a crystal's single points in VASP, in r²SCAN+rVV10, r²SCAN, PBEsol and the LDA, with Bader's charges by critic2 (12 atoms): 179 s on 16 vCPUs (AMD EPYC)."]}